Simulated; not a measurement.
{"formula": "LaCuS2", "space_group": "P2_1/c", "property": "Seebeck coefficient against doping and temperature", "of": {"carriers": "holes"}, "method": {"name": "Boltzmann equation at a constant relaxation time, on HSE06's bands with spin–orbit coupling, as our own script fitted them to its levels and r²SCAN's", "program": "The DFT code and BoltzTraP2 26.3.1"}, "notes": ["BoltzTraP2 interpolated the bands from 228 k-points that symmetry leaves distinct, and misses further points near the edges by about 2 meV.", "Each mass is that of one parabolic band with as many holes and the same conductivity or Seebeck coefficient.", "The values without an axis are for grains of all orientations side by side. In so low a symmetry the axes are the conductivity's principal ones, which are found anew at each doping and temperature.", "While one sign of carrier conducts, the coefficient depends on how the relaxation time changes with energy, and not on its length. The second set of values has scattering in proportion to the density of states, which in doped crystals missed measurements by more, nearly always falling short, and sometimes had the wrong sign.", "Doping only moves the Fermi level in the static crystal's bands, which is crude at 10²¹ per cm³. Phonon drag and polarons are left out, and whether the crystal can be so doped or so heated isn't calculated.", "The remaining notes are on the crystal's structure and ground state.", "A real form can lie above another if it is made at high pressure or temperature. DFT can also misrank two forms, as r²SCAN puts rutile above anatase, and hcp Co above bcc.", "r²SCAN puts Cu's and Ag's filled d levels too high, so such a compound's gap is typically 0.6 to 1.1 eV too narrow, and can close."], "caution": "Some of these results are doubtful; see the notes after them.", "values": {"net_doping_per_cm3": [1e+18, 1e+19, 1e+20, 1e+21], "seebeck_coefficient_microvolt_per_K": {"300 K": [445, 251, 94, 42], "600 K": [551, 355, 179, 80], "900 K": [630, 433, 247, 112]}, "seebeck_coefficient_with_scattering_by_density_of_states_microvolt_per_K": {"300 K": [389, 198, 48, -17], "600 K": [477, 281, 99, -14], "900 K": [538, 340, 150, 6]}, "seebeck_coefficient_by_axis_microvolt_per_K": {"best conducting": {"300 K": [442, 248, 88, 35], "600 K": [537, 341, 161, 65], "900 K": [608, 411, 224, 95]}, "second": {"300 K": [450, 256, 102, 65], "600 K": [559, 363, 186, 117], "900 K": [631, 434, 246, 150]}, "third": {"300 K": [454, 262, 118, 28], "600 K": [607, 412, 244, 61], "900 K": [702, 505, 316, 96]}}, "conductivity_over_relaxation_time_1e18_per_ohm_m_s": {"300 K": [0.051, 0.5, 4.4, 25], "600 K": [0.042, 0.42, 3.8, 23], "900 K": [0.033, 0.32, 3.0, 20]}, "conductivity_over_relaxation_time_by_axis_1e18_per_ohm_m_s": {"best conducting": {"300 K": [0.11, 1.0, 8.8, 35], "600 K": [0.082, 0.81, 7.0, 33], "900 K": [0.059, 0.58, 5.2, 29]}, "second": {"300 K": [0.031, 0.31, 2.8, 23], "600 K": [0.027, 0.27, 2.5, 21], "900 K": [0.022, 0.22, 2.0, 19]}, "third": {"300 K": [0.016, 0.16, 1.5, 18], "600 K": [0.017, 0.17, 1.7, 15], "900 K": [0.018, 0.18, 1.8, 13]}}, "fermi_level_below_the_valence_band_top_eV": {"300 K": [-0.07, -0.01, 0.1, 0.31], "600 K": [-0.2, -0.08, 0.06, 0.28], "900 K": [-0.37, -0.19, 0.0, 0.25]}, "conductivity_mass_in_electron_masses": {"300 K": [0.55, 0.56, 0.64, 1.1], "600 K": [0.67, 0.68, 0.75, 1.2], "900 K": [0.86, 0.87, 0.93, 1.4]}, "seebeck_mass_in_electron_masses": {"300 K": [0.69, 0.69, 0.72, 1.4], "600 K": [0.78, 0.79, 0.86, 1.4], "900 K": [0.96, 0.97, 1.0, 1.4]}, "highest_power_factor_over_relaxation_time_1e10_W_per_m_K2_s": {"300 K": 4.8, "600 K": 15, "900 K": 26}, "doping_at_that_power_factor_per_cm3": {"300 K": 7e+20, "600 K": 6e+20, "900 K": 7e+20}, "seebeck_coefficient_at_that_power_factor_microvolt_per_K": {"300 K": 49, "600 K": 95, "900 K": 132}, "with_a_coefficient_of_at_least_100_microvolt_per_K": {"highest_power_factor_over_relaxation_time_1e10_W_per_m_K2_s": {"300 K": 4.2, "600 K": 15}, "doping_at_that_power_factor_per_cm3": {"300 K": 5e+19, "600 K": 5e+20}, "seebeck_coefficient_at_that_power_factor_microvolt_per_K": {"300 K": 138, "600 K": 100}}, "gap_of_these_bands_eV": 2.19}, "structure": {"cell": {"a": 6.618, "b": 7.311, "c": 6.929, "beta": 98.05}, "sites": [["La", "4e", 0.1898, 0.0534, 0.301], ["Cu", "4e", 0.4258, 0.6608, 0.4496], ["S", "4e", 0.092, 0.7261, 0.4984], ["S", "4e", 0.4156, 0.1173, 0.725]], "relaxed_in": "r²SCAN", "starting_structure": "a measured one from the Crystallography Open Database"}, "ground_state": {"method": "r²SCAN", "program": "dft", "energy_above_hull_meV_per_atom": 12, "magnetic_order": "none"}, "notes_on_the_results": {"notes": ["The bands are r²SCAN's, corrected by a fit to HSE06's own levels at 48 k-points. Near the edges the fit misses a point that is left out of it by about 9 meV, on average.", "The bands have a gap of 2.19 eV, against a gap of 1.53 eV in r²SCAN with spin–orbit coupling. HSE06 places f bands only roughly, so these results would be unreliable if the narrow f bands of La lay near a band edge, which this calculation doesn't tell.", "Within 0.3 eV of their top, the valence bands have maxima at Γ (one valley) and at Γ (one valley, 0.19 eV lower).", "The highest power factor is sought among the dopings of 10¹⁷ to 10²¹ per cm³ that give the coefficient the carriers' own sign, and leave the Fermi level within 0.5 eV of the gap. At 300 and 600 K its coefficient is under 100 μV/K in size, so the carriers' own conduction of heat would leave a poor thermoelectric.", "The remaining notes are on the crystal's structure and ground state.", "The crystal lies 12 meV per atom above another structure of this formula, one from our own calculations in space group Pnma."], "on_the_method": {"known_error": "In our only tests with gaps over 1 eV in r²SCAN, on three oxides and TiCoSb, whose gaps reach 2.2 eV, it fell short of all 14 measured coefficients, typically by a third."}}, "run_times": {"this_property": ["r²SCAN+SOC single point with band energies, 8 runs (16 atoms, 36 k-points): from 17 s (bands at 6 k-points) to 69 s (bands at 61 k-points) on 16 vCPUs (AMD EPYC), summing to 5.6 min.", "Gaussian-process model of a hybrid's correction to the bands, 4 runs: 1 to 2 s each on 4 vCPUs, summing to 7 s.", "HSE06+SOC single point with band energies, 4 runs (16 atoms, 12 k-points, light settings): from 2.2 min to 2.6 min (both of those: bands at 12 k-points) on 32 vCPUs (AMD EPYC), summing to 9.4 min.", "BoltzTraP2, band interpolation and Boltzmann transport (16 atoms, 11 bands, 228 irreducible k-points): 3 s on 4 vCPUs (AMD EPYC).", "BoltzTraP2, band interpolation and search for valleys (16 atoms, 11 bands, 228 irreducible k-points): 2 s on 4 vCPUs (AMD EPYC).", "Together these used 6.5 vCPU-hours."]}}